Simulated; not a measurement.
{"formula": "MgPd5Ag4", "space_group": "P4/mmm", "property": "orbital make-up of the electronic states", "method": {"name": "r²SCAN, with Löwdin's projections of the states", "program": "our DFT code", "known_error": "In our tests on 61 crystals, our DFT code and VASP agreed within 0.05 eV on a centre and 1 point on a share nine times in ten, but another choice of orbitals often changes a share by 10 to 60% of itself, and typically moves a centre by 0.1 eV, or by 0.3 for an early metal's d and 0.7 for a metal's p."}, "notes": ["Our DFT code projects the states on free atoms' orbitals, made orthogonal by Löwdin's method, and our own script averages over energy, so counts and shares are approximate.", "A shell's centre is the mean energy of the middle 80% of its filled states, over all its element's atoms, and its marks are the means around their 10% and 90% points. Its count includes its share of the bonds, so a formally empty shell has one too.", "Energies are from the Fermi level, and states are counted down to −12 eV. A shell may have gaps between its marks, so its centre is a mean and needn't be a level. Weight in a distant band can pull a mark far out, and the centre too.", "Densities of states are of both spins, and are converged to about 5%, except beside narrow peaks and in dips. Those at the Fermi level are averaged over about 0.1 eV, so beside a steep edge they take in its tail."], "caution": "Some of these results are doubtful; see the notes after them.", "values": {"filled_shells": {"Pd 4d": {"electrons_per_atom": 9.6, "centre_eV": -2.11, "lower_mark_eV": -4.4, "upper_mark_eV": -0.7}, "Ag 4d": {"electrons_per_atom": 9.8, "centre_eV": -4.1, "lower_mark_eV": -5.1, "upper_mark_eV": -1.8}}, "states_at_the_fermi_level_per_eV_per_atom": 0.21, "mean_states_per_eV_per_atom_in_ranges_from_the_fermi_level": {"−1.5 to 0 eV": 1.32, "−0.3 to 0 eV": 0.25, "0 to 0.3 eV": 0.21, "0 to 1.5 eV": 0.25}, "shares_at_the_fermi_level_percent": {"Pd 4d": 38, "Ag 4d": 10, "the rest": 52}, "states_at_the_fermi_level_per_eV_per_atom_of_its_element": {"Pd 4d": 0.16, "Ag 4d": 0.052}}, "structure": {"cell": {"a": 3.15, "c": 16.105}, "sites": [["Mg", "1a", 0, 0, 0], ["Pd", "1d", 0.5, 0.5, 0.5], ["Pd", "2h", 0.5, 0.5, 0.0934], ["Pd", "2h", 0.5, 0.5, 0.2978], ["Ag", "2g", 0, 0, 0.198], ["Ag", "2g", 0, 0, 0.3992]], "relaxed_in": "r²SCAN", "starting_structure": "a calculated one from the Alexandria database"}, "ground_state": {"method": "r²SCAN", "program": "our DFT code", "energy_above_hull_meV_per_atom": 35, "magnetic_order": "none"}, "notes_on_the_results": {"notes": ["Within 1.5 eV of the Fermi level the density of states, per eV and atom and averaged over about 0.1 eV, is highest (2.30) at the lower end of that range. Within 1.5 eV of the Fermi level it is lowest (0.21) at the Fermi level.", "The rest of the states lies in shells that aren't named, such as most elements' outer s, or in no orbital, as between the atoms. At the Fermi level it is so large that the named shells are a poor description. Most metals' empty p shells aren't projected on, so their neighbours' counts and shares take in part of that weight."]}, "run_times": {"this_property": ["Our DFT code, r²SCAN single point with density of states (10 atoms, 363 k-points, 1,764-point k-mesh for the density of states): 17 s on 16 vCPUs (AMD EPYC)."]}}